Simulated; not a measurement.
{"formula": "Y3Ag3In8", "space_group": "Immm", "property": "optical response and colour of a metal", "method": {"name": "r²SCAN", "program": "dft", "known_error": "In our tests on 21 metals, its reflectance near 633 nm missed the measured one by 4 percentage points in the median, but by 19 to 28 in copper, TiN and AuAl₂, and in an earlier test by 38 in VN."}, "notes": ["The spectrum is that of independent particles, without local fields or spin–orbit coupling. The free electrons' damping isn't calculated, but taken as 0.1 eV. The transitions between bands are smeared by 0.1 eV, and their lifetimes, which would smooth peaks and dips, are left out.", "A reflectance is a flat surface's at normal incidence, and the colour is that of its mirror reflection in daylight. They and ε are means over polarisations. The film is free-standing and has that mean ε, and the sunlight is AM1.5G. The sphere is far smaller than the wavelength, and a value for a range is a mean over photon energy.", "r²SCAN puts the filled d bands of Ag too high, so any transitions from them begin too low, in a true metal by some tenths of an eV.", "The lowest plasmon is taken as the first energy at which ε₁ rises through zero with an ε₂ under 2, or under 5 if that zero is sharp. The strongest peak of energy loss can lie far higher. Over 8 eV ε₁ often grazes zero, so the plasmon can be many eV wide, and another zero could have counted. Its energy hasn't been tested against measurement."], "values": {"unscreened_plasma_energy_of_free_electrons_eV": 2.99, "least_unscreened_plasma_energy_over_polarisations_eV": 2.83, "polarisation_of_plasmon_and_onset": "along a", "lowest_plasmon_eV": 11.7, "interband_onset_eV": null, "reflectance_percent": {"450 nm": 62, "550 nm": 61, "633 nm": 61, "650 nm": 62}, "permittivity_at_633_nm": {"ε1": -2.8, "ε2": 28}, "interband_ε2": {"0.5 eV": 66, "0.75 eV": 48, "1 eV": 44, "1.25 eV": 38, "1.5 eV": 37, "2 eV": 27, "3 eV": 17, "5 eV": 5.0}, "plasmonic_quality_−ε1/ε2_at_633_nm": 0.1, "colour_CIELAB": {"L*": 82, "a*": 1, "b*": -1, "C*": 2}, "sunlight_absorbed_by_an_opaque_piece_percent": 38, "daylight_through_a_10_nm_film_percent": 16, "width_of_hyperbolic_range_eV": 0.0, "absorption_of_a_small_sphere_in_water_um2_per_um3": {"400 to 700 nm": 12, "700 to 1350 nm": 3.6}, "mean_interband_ε2_from_800_to_2500_nm": 44}, "structure": {"cell": {"a": 4.639, "b": 10.64, "c": 13.299}, "sites": [["Y", "2a", 0, 0, 0], ["Y", "4i", 0, 0, 0.2925], ["Ag", "2d", 0.5, 0, 0.5], ["Ag", "4h", 0, 0.1579, 0.5], ["In", "8l", 0, 0.2974, 0.1384], ["In", "8l", 0, 0.3653, 0.3588]], "relaxed_in": "r²SCAN", "starting_structure": "a guess, made by putting other elements into a known structure and scaling its cell"}, "ground_state": {"method": "r²SCAN", "program": "dft", "energy_above_hull_meV_per_atom": 52, "magnetic_order": "none"}, "notes_on_the_results": {"notes": ["The free electrons' plasma energy is 2.99 eV (3.3 along a, 2.9 along b and 2.8 along c). The plasmon is given for light polarised along a, where the crystal conducts best. That polarisation's ε₁ first rises through zero at 0.79 eV, but with an ε₂ of 29 that is too damped to count as a plasmon. The lowest zero that is sharp, or has little loss, is the plasmon at 11.70 eV.", "For light polarised along a, the ε₂ of the transitions between bands is already over 1 at 0.3 eV, the lowest energy that is looked at, so no onset is given. A clear window, in which it stays under 1 just above the plasmon, is looked for only where the plasmon lies under 5 eV.", "At 633 nm, by axis, ε is 0.48 + 31i along a, −1.8 + 29i along b and −6.9 + 24i along c. Depending on the polarisation, it reflects 60% along a, 61% along b and 62% along c, a contrast of 2 points.", "The absorption of a small sphere of it in water has no strong, clear peak between 0.5 and 5 eV, but rises to 93 μm² per μm³ by 5 eV. The sphere's plasmon needs ε₁ near −3.5 and a small ε₂.", "From 1.42 eV to 2.01 eV, ε₁ is negative for one polarisation and positive for another, and that is the widest of several such stretches. But to count as hyperbolic it has to be larger in size than ε₂ in both, and no such range is 0.05 eV wide. Within that stretch it comes nearest at 1.62 eV, where ε is 6.9 + 35i along a, 1.4 + 33i along b and −7.2 + 35i along c."]}, "run_times": {"this_property": ["r²SCAN single point with independent-particle optics (14 atoms, 192 k-points, 205 bands, k·p interpolation between the k-points): 2.0 min on 4 vCPUs (AMD EPYC)."]}}